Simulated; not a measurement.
{"formula": "Zn7In6", "space_group": "R-3m", "property": "plasma frequency and Fermi velocity", "method": {"name": "r²SCAN", "program": "The DFT code and BoltzTraP2 26.3.1", "known_error": "In our tests on 28 metals, its plasma frequencies missed the measured ones by 13% in the median and were mostly too high, most of all in the magnets Fe and FeSn, at 1.7 and 2.6 times the measured."}, "notes": ["BoltzTraP2 interpolated the bands from 1740 irreducible k-points. The sums over the Fermi surface are at 300 K, without spin–orbit coupling. The plasma frequency is Drude's, unscreened. All electrons are taken to have one mean free path λ, which isn't calculated. Correlations that make electrons heavier are left out."], "caution": "The crystal's structure or ground state is in some doubt; see the notes after the results.", "values": {"plasma_frequency_eV": 6.24, "rms_fermi_velocity_1e5_m_per_s": 10.1, "resistivity_times_mean_free_path_1e-16_ohm_m2": 13.7, "lowest_plasma_frequency_eV": 6.13, "highest_plasma_frequency_eV": 6.47, "resistivity_times_mean_free_path_along_best_axis_1e-16_ohm_m2": 12.8, "resistivity_times_mean_free_path_along_worst_axis_1e-16_ohm_m2": 14.3}, "structure": {"cell": {"a": 4.981, "c": 37.494}, "sites": [["Zn", "3a", 0, 0, 0], ["Zn", "18h", 0.1669, 0.8331, 0.9314], ["In", "6c", 0, 0, 0.1479], ["In", "6c", 0, 0, 0.3544], ["In", "6c", 0, 0, 0.4474]], "relaxed_in": "r²SCAN", "starting_structure": "a calculated one from the Alexandria database"}, "ground_state": {"method": "r²SCAN", "program": "dft", "energy_above_hull_meV_per_atom": 60, "magnetic_order": "none"}, "notes_on_the_results": {"notes": ["The plasma frequency is 6.13 eV in the ab plane and 6.47 along c, with a root mean square of 6.24. On their own k-mesh, these sums have 0.30 states per eV and atom at the Fermi level.", "The resistivity times λ is 14.3 × 10⁻¹⁶ Ω m² in the ab plane and 12.8 along c, with a harmonic mean of 13.7.", "The remaining notes are on the crystal's structure and ground state.", "The crystal's relaxation moved far from the starting structure."]}, "run_times": {"this_property": ["r²SCAN single point with band energies, 9 runs (13 atoms, 200 k-points): from 6 s (bands at 48 k-points) to 63 s (bands at 1,740 k-points) on 16 vCPUs, summing to 4.5 min.", "BoltzTraP2, band interpolation and Boltzmann transport, 5 runs (13 atoms): from 12 s (5 bands, 48 irreducible k-points) to 30 s (6 bands, 1,740 irreducible k-points) on 4 vCPUs (Intel Xeon), summing to 91 s.", "Together these used 78 vCPU-minutes."]}}